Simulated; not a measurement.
{"formula": "Au3Sb", "space_group": "Pm-3m", "property": "relaxed structure and formation energy", "method": {"name": "r²SCAN", "program": "our DFT code", "known_error": "On compounds other than oxides and halides in our tests, it missed measured formation enthalpies by 0.06 eV per atom and volumes by 1.6% on average. Its competing phases and elements may have used any of our builds. Put on one zero, their energies agreed within 0.13 meV per atom in nine of ten, but about one magnetic run in fifty ended in another state."}, "notes": ["A learned potential took the relaxation's first steps, and DFT finished it. No distortion of lower symmetry was looked for, except any that an order of spins or orbitals brings, so the crystal may be unstable against one.", "The values with spin–orbit coupling rest on a further run, with no atom moved. All the others leave it out. In our tests on six compounds, our DFT code and VASP differed by 0.01 eV per atom on average in the coupling's effect on the formation energy.", "The hull is built from a list of measured and predicted phases of these elements, in the same method. Most of those were relaxed by a learned potential and then loosely by DFT, which in a few left the potential's cell as it was.", "In our tests the cohesive energies of 22 transition metals missed by 0.4 eV per atom on average, and a compound carries its elements' errors in proportion.", "The states at the Fermi level are averaged over about 0.1 eV.", "The formation energy is relative to fcc Au and rhombohedral Sb.", "The relaxed crystal is itself among the listed phases, one from the Materials Project."], "structure": {"cell": {"a": 4.269}, "sites": [["Au", "3c", 0, 0.5, 0.5], ["Sb", "1a", 0, 0, 0]], "relaxed_in": "r²SCAN", "before_relaxation": {"source": "a calculated one from the Alexandria database", "space_group": "Pm-3m", "cell": {"a": 4.311}, "sites": [["Au", "3c", 0, 0.5, 0.5], ["Sb", "1a", 0, 0, 0]]}}, "values": {"formation_energy_eV_per_atom": 0.122, "energy_above_hull_meV_per_atom": 144, "cohesive_energy_eV_per_atom": 3.08, "band_gap_eV": 0.0, "states_at_fermi_level_per_eV_per_atom": 0.31, "unenhanced_sommerfeld_coefficient_mJ_per_K2_per_mol_of_atoms": 0.73, "density_g_per_cm3": 15.21, "volume_Å3_per_atom": 19.45, "magnetic_order": "none", "formation_energy_with_spin_orbit_eV_per_atom": 0.143, "band_gap_with_spin_orbit_eV": 0.0, "states_at_fermi_level_with_spin_orbit_per_eV_per_atom": 0.33, "dimensions_of_bonding": 3, "is_polar": false, "nearest_neighbours_Å": {"Au–Au": 3.02, "Au–Sb": 3.02}, "neighbours": {"Au": "8 Au at 3.02 Å and 4 Sb at 3.02 Å [cuboctahedron]", "Sb": "12 Au at 3.02 Å [cuboctahedron]"}, "lowest_mixture_of_other_formulas": [{"formula": "Au", "share_of_atoms": 0.625}, {"formula": "AuSb2", "space_group": "Pa-3", "share_of_atoms": 0.375, "formation_energy_eV_per_atom": -0.059, "structure_is_from": "the Materials Project"}], "energy_above_that_mixture_meV_per_atom": 144}, "notes_on_the_results": {"notes": ["Another structure of this formula, one from Alexandria in space group Pnma, lies 74 meV per atom below the crystal. That structure has a formation energy of 0.047 eV per atom and 20.7 Å³ per atom, and is listed with 16 atoms in its primitive cell. On its own mesh of k-points, that structure's gap is zero in r²SCAN.", "No lower state came from starting with parallel spins."]}, "run_times": {"relaxation_and_ground_state": ["The learned potential PET-MAD, first guess at the structure, which DFT may not use (4 atoms): 7 s on 4 vCPUs (AMD EPYC).", "Our DFT code, r²SCAN single point, 4 runs (4 atoms): from 7 s (108 k-points, spin-polarised) to 9 s (500 k-points, spin-polarised, light settings) on 4 vCPUs (Intel Xeon), summing to 31 s.", "Our DFT code, r²SCAN relaxation, 2 runs (4 atoms): 11 s (500 k-points, 5 steps) and 15 s (2,916 k-points, 4 steps) on 4 vCPUs (Intel Xeon).", "Our DFT code, r²SCAN single point with band energies (4 atoms, 9×9×9 k-mesh, bands at 118 k-points): 7 s on 4 vCPUs (Intel Xeon).", "Our DFT code, r²SCAN single point with density of states (4 atoms, 2,048 k-points): 17 s on 4 vCPUs (Intel Xeon).", "Our DFT code, r²SCAN+SOC single point with density of states (4 atoms, 2,048 k-points): 11 s on 16 vCPUs (Intel Xeon).", "Together these used 8.8 vCPU-minutes."]}}